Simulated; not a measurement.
{"material": "amorphous Hf₅₈La₂₈Si₈Ba₆ oxide", "nominal_atomic_percent": {"Ba": 2.14, "Hf": 20.71, "La": 10.0, "O": 64.29, "Si": 2.86}, "how_its_cells_were_made": "The learned potential PET-MAD-S 1.6 cooled 6 melts of about 100 atoms (starting temperature 4200 to 4400 K) at 92 to 97 K/ps, with its pressure corrected to DFT's, to 45% of their starting temperature, and then to 300 K in a few ps. VASP, in r²SCAN+rVV10 without spin, then relaxed each glass's atoms and volume at 0 K. Springs kept the hot anions from pairing. So fast a quench leaves more disorder than a real glass has, and the composition may really crystallise or unmix.", "cell": "Number 4 of 6. One cell's values scatter about the glass's.", "atoms_in_the_cell": {"Ba": 2, "Hf": 20, "La": 10, "O": 63, "Si": 3}, "structure": {"method": "A learned potential's quench, last relaxed in r²SCAN+rVV10 by our DFT code.", "cubic_cell_side_angstrom": 11.281, "positions_angstrom": {"Ba": [[4.47, 9.41, 3.52], [5.04, 9.49, 8.22]], "Hf": [[10.66, 1.58, 1.31], [3.19, 6.15, 2.44], [8.51, 3.8, 7.79], [8.54, 4.49, 0.15], [8.86, 3.08, 3.75], [5.28, 6.26, 10.4], [0.11, 2.97, 6.56], [7.49, 9.02, 5.31], [3.63, 3.53, 11.22], [2.83, 1.15, 3.06], [1.13, 9.59, 2.35], [10.61, 6.35, 7.35], [0.52, 5.06, 10.93], [6.75, 7.35, 1.73], [2.92, 8.28, 11.14], [2.55, 0.26, 11.04], [7.69, 10.55, 10.9], [2.59, 1.39, 7.96], [7.48, 6.78, 7.44], [0.83, 4.17, 3.16]], "La": [[6.24, 1.96, 1.94], [2.73, 5.35, 8.19], [5.93, 5.44, 4.7], [5.9, 2.14, 9.2], [10.5, 8.17, 10.96], [9.92, 6.96, 3.73], [5.69, 1.43, 5.6], [8.8, 10.26, 2.44], [11.13, 11.1, 5.13], [10.71, 0.67, 9.25]], "O": [[3.28, 2.0, 1.23], [7.91, 8.99, 7.46], [10.21, 2.18, 5.08], [1.96, 10.87, 4.01], [1.22, 9.57, 0.19], [3.61, 7.21, 9.53], [1.58, 4.86, 1.46], [3.31, 4.36, 3.55], [10.16, 2.6, 8.13], [5.05, 7.86, 0.45], [0.9, 1.07, 6.77], [0.71, 1.1, 11.27], [6.27, 7.18, 8.93], [4.62, 4.54, 9.49], [1.68, 0.04, 9.1], [5.6, 2.94, 0.08], [8.9, 5.8, 8.46], [9.93, 5.95, 0.08], [4.79, 0.8, 3.42], [7.97, 3.55, 9.74], [7.23, 2.33, 7.28], [10.4, 8.16, 8.29], [0.91, 2.22, 2.74], [6.28, 7.47, 5.87], [3.21, 7.26, 4.6], [2.04, 4.08, 10.15], [11.06, 11.09, 2.41], [9.23, 9.71, 4.63], [6.19, 10.44, 5.57], [7.83, 6.26, 3.04], [9.28, 0.5, 0.12], [10.08, 10.62, 7.26], [8.99, 1.39, 2.78], [9.22, 9.93, 9.58], [3.25, 2.15, 4.99], [10.47, 3.42, 0.35], [2.62, 8.03, 1.93], [4.41, 0.86, 7.44], [9.08, 7.17, 5.97], [10.21, 4.54, 3.33], [2.78, 10.84, 1.71], [6.5, 11.18, 9.53], [10.6, 8.5, 2.03], [1.4, 3.97, 5.16], [3.46, 1.79, 9.85], [7.99, 8.73, 0.58], [1.91, 3.23, 7.62], [1.06, 6.76, 6.26], [6.83, 11.17, 1.27], [4.02, 4.49, 6.1], [4.01, 5.39, 0.73], [10.07, 4.57, 6.44], [6.99, 5.89, 0.26], [1.14, 6.21, 3.62], [8.08, 3.57, 1.81], [6.93, 3.12, 4.27], [7.1, 4.98, 6.73], [3.65, 9.98, 10.39], [7.03, 8.81, 3.3], [0.79, 8.6, 4.33], [0.36, 5.53, 8.82], [5.12, 6.67, 2.84], [1.26, 6.95, 10.97]], "Si": [[9.38, 9.4, 8.03], [3.04, 3.75, 5.08], [1.62, 7.27, 4.81]]}}, "density": {"method": "The volume that VASP's r²SCAN+rVV10 gave after the learned potential's quench.", "known_error": "It was 4% from the measured density (root mean square) in 45 oxide glasses and dense films.", "g_per_cm3": 7.32}, "thermal_conductivity": {"method": "Calculated by the harmonic theory of Allen and Feldman, in r²SCAN+rVV10 without spin, by our plane-wave PAW DFT code. That relaxed the cell's atoms again at its volume, to 0.003 eV/Å, and found its force constants by perturbation theory, at 500 eV and Γ. They were interpolated to 4×4×4 wavevectors, with the long-ranged forces of the Born charges. A mode's diffusivity sums its couplings to the others by the heat flux, and we gave that sum's delta function a Gaussian's standard deviation of 1 meV, which is four spacings of the lower half of the modes. The modes have Bose–Einstein statistics, and the structure is frozen at every temperature. Anharmonicity, the long free paths of sound waves, any electrons' heat and a film's interfaces are left out.", "known_error": "It usually reads low, and it failed its check on films. For about 55 bulk oxide glasses at room temperature, it gave a median 0.8 of the measured value, and 0.65 to 1.1 for eight in ten. About a quarter of those were measured as diffusivities, which we multiplied by our own heat capacities. For 19 oxide and nitride films the median was 0.8 too, but that range was 0.5 to 1.6, and it predicted the changes between one laboratory's films no better than assuming none. In–Zn and In–Ga–Zn oxides read 0.45 to 0.75, and no oxide of Hf or Zr could be checked. Other temperatures are nearly unchecked, and the cold values can be much lower still, as Si₃N₄'s was at 100 K.", "at_300_k_w_per_m_k": 0.667, "along_x_y_and_z_at_300_k_w_per_m_k": [0.66, 0.668, 0.674], "by_temperature_w_per_m_k": {"100 K": 0.358, "150 K": 0.478, "200 K": 0.564, "250 K": 0.625, "300 K": 0.667, "400 K": 0.719, "500 K": 0.747, "600 K": 0.764}}, "dielectric_response": {"method": "Perturbation theory in r²SCAN+rVV10 by our DFT code, on a shifted 2×2×2 mesh, with the ions' part from the harmonic modes at Γ. One soft mode can dominate that part in a cell.", "known_error": "These weren't themselves checked against measurements. In 356 oxide cells both constants were a median 2% above those of a method in VASP, whose static constant erred by about 25% against measured oxides. That one was 1.6 to 1.8 times too high for five of nine films with much La or Zr, and only 0.4 to 0.6 of the four highest measured constants, those of Nb₂O₅, SrTa₂O₆, LaLuO₃ and a bismuth borate.", "electronic_dielectric_constant": 3.89, "static_dielectric_constant": 16.9, "mean_born_charges_e": {"Ba": 2.83, "Hf": 4.78, "La": 4.14, "O": -2.42, "Si": 3.3}}, "run_times": ["r²SCAN+rVV10 relaxation, perturbation theory with a field and Allen–Feldman sums in our DFT code (98 atoms): 866 s on 16 vCPUs (AMD EPYC)."]}